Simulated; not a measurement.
{"formula": "CaMgSe2", "space_group": "P4/mmm", "property": "lattice thermal conductivity", "of": {"temperature_K": 600}, "method": {"name": "the phonons' Boltzmann equation with three-phonon, four-phonon and isotope scattering, and wave-like tunnelling between branches, on forces from r²SCAN", "program": "The DFT code, phono3py 4.13 and FourPhonon 1.3, with our own scripts for the force constants", "known_error": "In our tests near 300 K, some in PBEsol, crystals that were too anharmonic for this method or had imaginary modes came out at 0.3 to 4 times the measured value."}, "notes": ["Ca and Mg are ordered here on sites with like surroundings, over which a real sample may mix them at random. The conductivity is the ordered model's. Scattering by disorder is left out, so the disordered alloy's may be several times lower, above all where it mixes unlike masses.", "An element's sites are numbered in the order in which the structure lists them.", "Wavevectors q are in the reciprocal axes of the conventional cell.", "The remaining notes are on the crystal's structure and ground state.", "The gap in r²SCAN is typically 20 to 30% too narrow, by our tests."], "caution": "Some of these results are doubtful; see the notes after them.", "values": {"conductivity_W_per_m_K": null}, "structure": {"cell": {"a": 4.052, "c": 5.735}, "sites": [["Ca", "1a", 0, 0, 0], ["Mg", "1d", 0.5, 0.5, 0.5], ["Se", "1b", 0, 0, 0.5], ["Se", "1c", 0.5, 0.5, 0]], "relaxed_in": "r²SCAN", "starting_structure": "a calculated one from the Alexandria database"}, "ground_state": {"method": "r²SCAN", "program": "dft", "energy_above_hull_meV_per_atom": 71, "magnetic_order": "none"}, "notes_on_the_results": {"notes": ["The conductivity isn't settled, since at 600 K the calculated widths of its phonons are on average 47.8% of their frequencies, counting none as over 100%, and we trust this perturbation theory only up to 8%. Without four-phonon scattering, whose calculated rates are unsure once they are so high, the mean width would be 26.5%. The fitted force constants give no imaginary phonon.", "The solution itself came to 0.99 W/(m K), as a mean over directions. That and the figures below may be far off, and count as no values. In our tests, crystals that were too anharmonic mostly came out at 0.4 to 0.9 times their measured conductivities, but CuI at 4 times. The force constants were fitted to the forces in 96 randomly displaced supercells, with Born charges found by perturbation theory with r²SCAN.", "By direction, the solution came to 1.03 W/(m K) in the plane of a and b, and 0.89 along c.", "The heat capacity is 1.74 MJ/(m³ K). In displacements as large as classical thermal motion's, the cubic forces are 25% of the harmonic ones. The strongest bonds set that figure, which says little of a loosely held atom. Over all the modes, most of which carry little heat, the phonons' widths are on average 47.8% of their frequencies, and would be 26.5% without four-phonon scattering. Four-phonon collisions make 36% of the scattering of those that carry the heat.", "Half of the heat is carried by phonons below 54 cm⁻¹, and nine tenths below 235, in a spectrum that reaches 290. Half is carried by free paths of over 4.1 nm, in modes that hold 1.0% of the heat capacity. Half is carried by phonons that are faster than 2.7 km/s, and half by those that live longer than 1.7 ps. These medians follow whichever modes still carry the heat, so more scattering can raise them.", "By frequency, in steps of 50 cm⁻¹ from zero, the shares of the heat are 48, 20, 10, 4, 11 and 7%. By branch, counted from the lowest at each wavevector, the first 6 carry 35, 19, 13, 2, 1 and 2%, and the other 6 together 27%.", "These are the 8 modes with the largest shares of the heat on this mesh of 3,757 wavevectors, each with its number of equivalent wavevectors, its frequency, speed and lifetime, and their joint share: branch 1 at q = (1/17, 0, 0), ×4, 14 cm⁻¹, 2.9 km/s, 72 ps, 7.8%; branch 1 at q = (1/17, 1/17, 1/13), ×8, 24 cm⁻¹, 2.9 km/s, 23 ps, 3.7%; branch 1 at q = (1/17, 1/17, 0), ×4, 20 cm⁻¹, 2.8 km/s, 41 ps, 3.5%; branch 2 at q = (0, 0, 1/13), ×2, 13 cm⁻¹, 2.9 km/s, 61 ps, 2.9%; branch 1 at q = (0, 0, 1/13), ×2, 13 cm⁻¹, 2.9 km/s, 61 ps, 2.9%; branch 3 at q = (1/17, 0, 0), ×4, 25 cm⁻¹, 5.1 km/s, 6.8 ps, 2.3%; branch 2 at q = (1/17, 1/17, 0), ×4, 20 cm⁻¹, 2.9 km/s, 23 ps, 2.1%; branch 3 at q = (1/17, 0, 1/13), ×8, 33 cm⁻¹, 5.0 km/s, 3.6 ps, 1.9%. The modes nearest Γ also stand for the longer waves that the mesh misses, so their shares, and those of the lowest frequencies, depend on the mesh. The four-phonon rates are sampled at random, so the lifetime and share of a mode that is scattered mostly that way can be far off.", "It would be 60% higher without four-phonon scattering, the same with one isotope of each element, and the same by relaxation times. Tunnelling between modes gives 30% of it, or 0.30 W/(m K), which is left out of the shares of the heat above. Our own correction for the longest sound waves, which phono3py's mesh samples poorly, gives 8% of the conductivity. In grains of 100 nm, whose walls scatter every phonon, it is 0.85 W/(m K), or 86% as much. That includes 0.30 W/(m K) of tunnelling, which was calculated again with the walls' scattering added to the modes' widths. Of the heat in those grains, tunnelling aside, half is carried below 77 cm⁻¹ and nine tenths below 245, and the lowest three branches carry 60%. With tunnelling, the conductivity within such a grain is 0.89 W/(m K) along a, 0.89 along b and 0.76 along c. Tunnelling isn't calculated again for the mean values without four-phonon scattering and with one isotope of each element, but is held at 0.30 W/(m K).", "By the fitted force constants, the lowest optical mode at Γ is 82 cm⁻¹, moving the atoms mostly perpendicular to c, with 76% of its kinetic energy on Se (48% on Se1 and 28% on Se2) and 18% on Ca; and the lowest mode of the waves that double the cell, at R, is 40 cm⁻¹, with 100% of its kinetic energy on Se (67% on Se2 and 33% on Se1). Under 40 cm⁻¹ the fit can be off by tens of cm⁻¹, and can hide a weak instability. A mode can be low because its atoms are heavy, so these shares needn't show which atom is held most loosely.", "At 600 K its phonons are strongly damped. Heat then also shifts their frequencies, which is left out, and can change the value by a third or more.", "A separate calculation of its harmonic spectrum, by frozen waves, found no imaginary mode at its own wavevectors."]}, "run_times": {"this_property": ["Drawing of randomly displaced supercells: 1 s on 4 vCPUs (AMD EPYC).", "r²SCAN single point, 84 runs: from 12 s (16 atoms, 2×2×2 k-mesh) to 44 s (28 atoms, 12 k-points) on 4 vCPUs (Intel Xeon), summing to 36 min.", "r²SCAN single point, 16 runs: from 5 s (32 atoms, 12 k-points) to 33 s (32 atoms, 3×3×3 k-mesh) on 16 vCPUs, summing to 4.4 min.", "r²SCAN DFPT permittivity and Born charges with their ground state (4 atoms, 150 k-points, further k-points of its own for the field's response): 47 s on 4 vCPUs (Intel Xeon).", "phono3py and FourPhonon, phonon Boltzmann transport with three-phonon scattering and randomly sampled four-phonon processes, after a fit of force constants to given forces (4 atoms, 3,757 three-phonon q-points): 2.3 min on 16 vCPUs (AMD EPYC).", "Together these used 4.3 vCPU-hours."]}}